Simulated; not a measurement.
{"property": "adsorption energy", "adsorbate": "GaEt3", "adsorbate_name": "triethylgallium", "adsorbate_formula": "C6H15Ga", "surface": "bare Ta(110)", "series": ["Adsorption of GaEt3 on the close-packed faces of bare metals, changing the metal"], "definition": "The energy of the slab with one adsorbate, less those of the relaxed clean slab and the free adsorbate, so that a negative one means binding. It has no zero-point, thermal or spin–orbit term.", "method": "Plane-wave PAW DFT, with a dipole correction and Gaussian smearing of 0.2 eV, extrapolated to none. r²SCAN+rVV10 relaxed the slabs at a cutoff of 570 eV with a shifted 3×3 mesh. rev-vdW-DF2 and vdW-DF2 each relaxed the lowest structure and its references again, with no search of its own (so a looser form may be lower in it) and with the slab scaled to its own lattice, at 510 eV (570 for vdW-DF2). The free adsorbate is in a box, at Γ with 0.01 eV of smearing, relaxed from a conformer that the learned potential OrbMol chose. The DFT code's cutoffs are the middle of a smooth edge, and its single points have its search for lower electronic states. The slab's runs have no spin.", "slab": "The slab was cut from the bulk crystal, with 4 atomic layers. The lowest 2 are held at the bulk's places. Its cell has 64 Ta, and one adsorbate on one side, which is 0.81 per nm².", "search": "The learned potential PET-MAD with D3 and another learned potential proposed poses from 240 starts and 48 further moves. DFT took a few steps in 10 trials, and went on to relax 4. The search was for the whole molecule, and didn't look for its reactions, whose products may lie much lower. Starts were put in contact, so a barrier may lie between the gas and a structure here.", "known_errors": "Against 16 measured energies of NH₃ and small organic molecules on Cu, Ag, Au and Pt, r²SCAN+rVV10 failed our check. It missed them by 0.22 eV on average (31% of their mean), always binding too strongly, and changes between like cases by 0.22 eV (42%). The other methods' errors in the energies were 11% in rev-vdW-DF2, 34% in vdW-DF2 and 55% in RPBE (4 cases). None of those adsorbates had Ga. Against the RPA on its own structures, on Cu, Ru, Mo and TiN, r²SCAN+rVV10 bound molecules more strongly by 0.42 eV on average (44%, in 38 cases), and atoms and radicals by 0.45 eV (12%, in 17). rev-vdW-DF2 did so by 21% and 13%. In 70 random cases, two searches that were at least as thorough as this one differed by over 0.05 eV in five (by up to 1.2 eV, or about 50%), and in a sixth only one of them found a minimum with the molecule whole. So a lower structure is missed in a few per cent or more. In 25 cases, 1.3 to 2 times the area moved the energy by 0.02 eV on average (1%), and 0.19 at most. On ten metallic faces two more held layers moved CO's and O's energies by 0.06 eV on average (2%), and by 0.13 at most.", "adsorption_energy_eV": {"r²SCAN+rVV10": -2.61, "rev-vdW-DF2": -2.13, "vdW-DF2": null}, "why_null": {"vdW-DF2": "It didn't keep this form in that functional. It is split into C4H10Ga (bonded to the surface's Ta) and C2H5 (bonded to the surface's Ta). Within the adsorbate 1 Ga–C bond opened."}, "agreement": "The 2 functionals agree on the sign. They span 0.48 eV, or 18% of r²SCAN+rVV10's value.", "lower_product_from_another_start": {"about": "So in r²SCAN+rVV10 the whole adsorbate is at best metastable. The barrier to this wasn't calculated and may be high, and other products may lie lower.", "binding": "It is split into C2H5Ga (bonded to the surface's Ta), C2H5 (bonded to the surface's Ta), C2H4 (bonded to the surface's Ta) and H (bonded to the surface's Ta). Within the adsorbate 2 Ga–C and 1 C–H bonds opened.", "energy_from_the_same_zero_eV": {"r²SCAN+rVV10": -5.32, "rev-vdW-DF2": -4.48, "vdW-DF2": -2.78}}, "log10_of_the_desorption_rate_per_s": {"about": "Only an estimate, which takes the binding energy for the barrier. Its prefactor of 1e16 per second is assumed, and could be off by two or three powers of ten. Each 0.1 eV of error in the energy is about another, and r²SCAN+rVV10 mostly binds too strongly, so the true rate is probably higher, and may lie outside the range. A reaction may come first.", "150 °C": {"r²SCAN+rVV10": -15, "range_over_the_functionals": [-15, -9]}, "300 °C": {"r²SCAN+rVV10": -7, "range_over_the_functionals": [-7, -3]}}, "in_r²SCAN+rVV10": {"geometry": {"about": "A bond here is a distance within 0.4 Å of the sum of two covalent radii, or 0.3 Å with H.", "binding": "Its Ga is bonded to 3 Ta of the surface; 2 of its C are each bonded to 1 Ta of the surface; 2 of its H are each bonded to 1 Ta of the surface.", "bonds_to_the_surface": {"adsorbate Ga (which had bonds to 3 C) to surface Ta": {"ang": [2.74, 2.75, 2.81], "bond_index_ICOBI": [0.29, 0.28, 0.37]}, "adsorbate C (which had bonds to 1 C, 2 H and 1 Ga) to surface Ta": {"ang": [2.33, 2.4], "bond_index_ICOBI": [0.42, 0.36]}, "adsorbate H (which had bonds to 1 C) to surface Ta": {"ang": [2.03, 2.03], "bond_index_ICOBI": [0.1, 0.1]}}, "height_of_its_lowest_Ga_over_the_outermost_Ta_ang": 2.27, "its_most_changed_bonds_free_and_adsorbed_ang": {"Ga–C": [[1.971, 2.213], [1.971, 2.163], [1.971, 1.982]], "C–H": [[1.097, 1.162], [1.097, 1.16], [1.097, 1.092], [1.092, 1.096]]}, "angles_free_and_adsorbed_deg": {"at its bonded Ga": [[119.9, 120.0, 120.0], [100.0, 100.7, 104.5]]}, "largest_move_in_the_slab_but_for_H_ang": {"Ta": 0.3}, "shortest_distance_to_its_periodic_images_ang": 5.54}, "parts_of_the_energy_eV": {"straining_the_slab": 0.49, "straining_the_adsorbate": 2.09, "between_its_periodic_images_without_the_slab": -0.01, "joining_the_two_in_those_shapes": -5.18}, "rVV10's_term_within_the_whole_eV": -0.73, "bader_charges_e": {"net_on_the_adsorbate's_atoms": -0.86, "at_its_closest_bonds_before_and_after": {"adsorbate Ga (which had bonds to 3 C)": [1.26, 0.57], "adsorbate C (which had bonds to 1 C, 2 H and 1 Ga)": [-0.36, -0.48], "adsorbate H (which had bonds to 1 C)": [-0.02, -0.1], "surface Ta": [-0.13, 0.34]}}, "dipole_of_the_free_adsorbate_debye": 0.01, "work_function_clean_and_covered_eV": [4.98, 4.13], "d_band_centre_of_the_clean_site_from_the_fermi_level_eV": {"Ta": 1.24}, "other_relaxed_structures": [{"binding": "2 of its C are each bonded to 1 Ta of the surface; its Ga is bonded to 3 Ta of the surface; 3 of its H are each bonded to 1 Ta of the surface.", "closest_bonds": ["adsorbate C (which had bonds to 1 C, 2 H and 1 Ga) to surface Ta, 2.15 Å", "adsorbate Ga (which had bonds to 3 C) to surface Ta, 2.73 Å"], "energy_from_the_same_zero_eV": -2.58}], "structure": {"about": "In Å, from the slab's nearest atom, with z along the outward normal.", "cell_ang": [[11.41, 0.0, 0.0], [-3.803, 10.757, 0.0], [0.0, 0.0, 28.0]], "adsorbate": ["Ga 1.49 1.15 2.00", "C 4.16 0.27 3.17", "C 3.05 -0.32 2.30", "H 4.95 -0.47 3.35", "H 4.63 1.14 2.69", "H 3.77 0.59 4.13", "H 2.46 -1.04 2.87", "H 3.57 -1.03 1.55", "C 0.34 3.23 3.76", "C 1.46 2.20 3.68", "H -0.65 2.79 3.61", "H 0.33 3.73 4.73", "H 0.46 4.00 2.99", "H 2.44 2.69 3.76", "H 1.39 1.48 4.50", "C -0.09 -1.37 3.12", "C -0.31 -0.10 2.31", "H 0.44 -2.15 2.55", "H 0.50 -1.15 4.01", "H -1.04 -1.80 3.45", "H -0.76 0.67 2.94", "H -1.21 -0.32 1.60"], "nearest_atoms_of_the_slab": ["Ta 0.00 0.00 0.00", "Ta 2.90 0.01 -0.07", "Ta 3.87 -2.76 -0.30", "Ta -2.86 -0.01 -0.33", "Ta 1.93 2.69 -0.32", "Ta 0.94 -2.69 -0.35", "Ta 5.78 -0.03 -0.30", "Ta -1.90 -2.74 -0.33", "Ta 4.76 2.66 -0.30", "Ta -0.94 2.69 -0.30", "Ta 0.97 5.36 -0.29"]}}, "as_the_other_functionals_relaxed_it": {"rev-vdW-DF2": {"lattice_longer_by_percent": 0.2, "bond_from_its_Ga_to_Ta_ang": 2.76}}, "orbital_levels_from_the_vacuum_eV": {"about": "An empty level within 1.2 eV of the vacuum is left out.", "r²SCAN+rVV10": {"free_adsorbate": {"highest_filled": -5.84}}}, "runs_below": "They are those on the slab with its adsorbate, and any that ran out of memory. The references' had like inputs, and are left out with their warnings. The first steps were stopped after six on purpose, which the DFT code can call a failure.", "run_times": ["relaxations with a learned potential, and not DFT (86 atoms): 51 s on one shared H100.", "search for poses with the learned potential PET-MAD-S 1.6.0 and D3 (86 atoms): 670 s on 16 vCPUs (Intel Xeon).", "run in the DFT code that needed more memory, 16 runs: 179 to 841 s each on 8 vCPUs (AMD EPYC, Intel Xeon).", "r²SCAN+rVV10 first steps from several poses in the DFT code, 3 runs (86 atoms): 1,108 to 4,694 s each on 16 vCPUs (AMD EPYC, Intel Xeon).", "r²SCAN+rVV10 relaxation, 4 runs (86 atoms): 984 to 4,016 s each on 16 vCPUs (AMD EPYC, Intel Xeon).", "r²SCAN+rVV10 single point, 3 runs (86 atoms): 424 to 2,109 s each on 16 vCPUs (AMD EPYC, Intel Xeon).", "rev-vdW-DF2 relaxation, 2 runs (86 atoms): 1,977 to 2,314 s each on 16 vCPUs (Intel Xeon).", "rev-vdW-DF2 single point, 2 runs (86 atoms): 141 to 262 s each on 16 vCPUs (Intel Xeon).", "vdW-DF2 relaxation, 2 runs (86 atoms): 2,944 to 2,991 s each on 16 vCPUs (Intel Xeon).", "vdW-DF2 single point, 2 runs (86 atoms): 223 to 226 s each on 16 vCPUs (AMD EPYC, Intel Xeon)."]}